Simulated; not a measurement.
{"formula": "Y2MgRh4Ga3", "space_group": "P-4m2", "property": "Bader charges", "method": {"name": "r²SCAN, with Bader's analysis of the density", "program": "our DFT code", "known_error": "In our tests on over 100 crystals, our DFT code's and VASP's mean charges of an element differed by 0.01 e in the median, and by about 0.3 e at most, in perchlorates, where our DFT code's match a calculation with all the electrons."}, "notes": ["Sites are numbered by element in the order of the structure's list, and are given only where an element's atoms differ by 0.05 e or more.", "A Bader charge is not an oxidation state: in a salt it's usually smaller, and in an alloy it also counts how the atoms share the space.", "Our own script averages the atoms' charges, and gives any maximum of the density on a bond between two like atoms of a non-metal or metalloid to those atoms.", "Electrons between the atoms, as in an electride, count as an atom's unless the density has a maximum there."], "structure": {"cell": {"a": 4.185, "c": 10.285}, "sites": [["Y", "2g", 0, 0.5, 0.2669], ["Mg", "1a", 0, 0, 0], ["Rh", "1c", 0.5, 0.5, 0.5], ["Rh", "1d", 0, 0, 0.5], ["Rh", "2g", 0, 0.5, 0.8598], ["Ga", "1b", 0.5, 0.5, 0], ["Ga", "2g", 0, 0.5, 0.624]], "relaxed_in": "r²SCAN", "starting_structure": "a calculated one from the Alexandria database"}, "values": {"mean_charges_e": {"Y": 1.81, "Mg": 1.51, "Rh": -1.35, "Ga": 0.08}, "charges_of_unlike_sites_e": {"Rh1": -0.92, "Rh2": -0.92, "Rh3": -1.77, "Ga1": -0.05, "Ga2": 0.14}, "mean_basin_volumes_Å3": {"Y": 15.9, "Mg": 6.0, "Rh": 23.9, "Ga": 15.7}}, "ground_state": {"method": "r²SCAN", "program": "our DFT code", "energy_above_hull_meV_per_atom": 48, "magnetic_order": "none"}, "run_times": {"this_property": ["Our DFT code, r²SCAN single point with Bader charges (10 atoms, 486 k-points): 53 s on 4 vCPUs (Intel Xeon)."]}}